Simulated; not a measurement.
{"material": "Hg₀.₃₁₂₅Zn₀.₆₈₇₅Se/InP on InP(110)", "family": "junctions between semiconductors of different families", "design": {"substrate": "InP", "face": "110", "first": "Hg0.3125Zn0.6875Se", "second": "InP"}, "junction": "Hg₀.₃₁₂₅Zn₀.₆₈₇₅Se/InP on InP(110)", "substrate": "InP", "face": "110", "method": "VASP. Each layer is strained to the substrate's lattice and relaxed in r²SCAN+rVV10. Its band edges are HSE06's, plus the shift that spin–orbit coupling gives the valence edge in r²SCAN. A superlattice of the two, relaxed in r²SCAN, lines them up. An alloy's conduction edge is the centre of its lowest unfolded valley. Its valence edge comes from the centre of its cell's three top levels, split again by the standard three-band formula, with its parents' calculated splitting under this strain and the cell's own strength of spin–orbit coupling.", "check_against_measurements": {"summary": "Against 14 measured junctions between families, the barrier for holes missed by 0.38 eV on average and by up to 0.75. Ten have germanium or its tin alloy as one side, six of them from one laboratory, and all ten steps came out too large in size. Only two join a III–V to a II–VI, and both came out about 0.2 eV too small. The other two, with silicon and copper chloride, came out 0.6 eV too small, and silicon-rich layers were left out of these rules after that was seen. Ten were measured on (001), where the offset depends on the interface's make-up, and all were calculated on (110). Barriers for electrons missed by 0.34 on average, their changes were no better than predicting none, and the gaps weren't scored.", "properties": {"barrier for holes": {"bar": "missed, with values 0.38 eV off on average against a bar of 0.34, though its error in a change is 0.17 where predicting no change has 0.49", "least_change_taken_as_resolved": "0.65 eV"}}, "failed": {"barrier for electrons": "an error in a change of 0.34 eV, against a bar of 0.17 and 0.33 for predicting no change"}}, "limits": "The atoms are at rest and the interfaces abrupt. Each layer is taken as coherent and uniform, whether or not it could be grown so. This method's gaps are mostly too small, by up to about 0.3 eV in cubic III–V compounds, 0.5 in cubic II–VI ones and 0.9 in ZnO, so it can close a narrow gap that is really open. Real interfaces between families mix and dope each other, which is left out. Against the centre of the top levels in cells of 256 atoms, in r²SCAN without spin–orbit coupling, an alloy's valence edge was mostly within 0.04 eV, but up to 0.12 too low in alloys of very unlike anions, whose highest, partly localised level lay up to 0.18 above it. The small cell also mixes the valleys, so the conduction edge can lie 0.3 eV above the cell's lowest level, and is then uncertain by about 0.1.", "definition": "A barrier is the step in energy that a carrier meets in passing from the first layer into the second, as the mean of the superlattice's two interfaces. For electrons it is the second layer's conduction edge less the first's, and for holes the first layer's valence edge less the second's.", "barriers_eV": {"HSE06": {"electrons": 0.326, "holes": -0.173}, "HSE06 with spin–orbit coupling": {"electrons": 0.326, "holes": -0.127}}, "alignment_as_calculated": "of type II, with electrons in the first layer and holes in the second, whose edges lie 1.06 eV apart, though its smaller barrier is near enough to zero for the method's error to change the type", "first_layer": {"material": "Hg0.3125Zn0.6875Se", "cell": "one special quasirandom structure of 32 atoms", "unstrained_a_by_Vegards_law_A": 5.808, "mean_strain_in_plane_percent": 1.33, "strain_along_growth_axis_percent": -1.34, "mean_tensile_stress_in_plane_GPa": 1.4, "mean_bond_lengths_A": {"Hg–Se": 2.655, "Zn–Se": 2.473}, "band_gap_eV": {"HSE06": 1.258, "HSE06 with spin–orbit coupling": 1.185}, "HSE06_valleys_above_conduction_edge_eV": {"Γ": [0.0], "L": [1.44, 1.37, 1.55, 1.6], "X": [2.35, 2.35, 2.26], "Δ": [2.42, 2.42, 2.35]}, "splitting_of_top_two_valence_bands_from_its_parents_under_this_strain_eV": 0.089, "small_cells_own_highest_level_above_the_valence_edge_eV": 0.029, "structure_before_relaxing": {"cell_A": [[8.323, 0.0, 0.0], [0.0, 11.77, 0.0], [0.0, 0.0, 8.149]], "symbols": ["Hg", "Se", "Zn", "Se", "Hg", "Se", "Hg", "Se", "Zn", "Se", "Hg", "Se", "Zn", "Se", "Zn", "Se", "Hg", "Se", "Zn", "Se", "Zn", "Se", "Zn", "Se", "Zn", "Se", "Zn", "Se", "Zn", "Se", "Zn", "Se"], "positions_A": [[0.0, 0.0, 1.019], [0.0, 1.471, 3.056], [2.081, 2.942, 3.056], [2.081, 4.414, 1.019], [0.0, 0.0, 5.093], [0.0, 1.471, 7.13], [2.081, 2.942, 7.13], [2.081, 4.414, 5.093], [0.0, 5.885, 1.019], [0.0, 7.356, 3.056], [2.081, 8.828, 3.056], [2.081, 10.299, 1.019], [0.0, 5.885, 5.093], [0.0, 7.356, 7.13], [2.081, 8.828, 7.13], [2.081, 10.299, 5.093], [4.161, 0.0, 1.019], [4.161, 1.471, 3.056], [6.242, 2.942, 3.056], [6.242, 4.414, 1.019], [4.161, 0.0, 5.093], [4.161, 1.471, 7.13], [6.242, 2.942, 7.13], [6.242, 4.414, 5.093], [4.161, 5.885, 1.019], [4.161, 7.356, 3.056], [6.242, 8.828, 3.056], [6.242, 10.299, 1.019], [4.161, 5.885, 5.093], [4.161, 7.356, 7.13], [6.242, 8.828, 7.13], [6.242, 10.299, 5.093]]}, "structure_after_relaxing": {"cell_A": [[8.323, 0.0, 0.0], [0.0, 11.77, 0.0], [0.0, 0.0, 8.104]], "symbols": ["Hg", "Se", "Zn", "Se", "Hg", "Se", "Hg", "Se", "Zn", "Se", "Hg", "Se", "Zn", "Se", "Zn", "Se", "Hg", "Se", "Zn", "Se", "Zn", "Se", "Zn", "Se", "Zn", "Se", "Zn", "Se", "Zn", "Se", "Zn", "Se"], "positions_A": [[-0.057, -0.023, 1.048], [0.005, 1.73, 3.047], [2.104, 3.045, 3.051], [2.089, 4.581, 1.121], [-0.048, -0.062, 5.038], [-0.126, 1.627, 7.087], [2.125, 3.007, 7.08], [2.084, 4.601, 4.953], [-0.036, 5.881, 1.0], [-0.14, 7.253, 3.048], [2.088, 8.691, 3.071], [2.078, 10.188, 0.893], [-0.035, 5.874, 5.073], [0.002, 7.334, 7.07], [2.104, 8.705, 7.055], [2.209, 10.31, 5.179], [4.203, 0.002, 1.063], [4.163, 1.621, 3.165], [6.224, 3.04, 3.052], [6.227, 4.448, 1.0], [4.2, 0.001, 5.06], [4.312, 1.513, 6.986], [6.225, 3.043, 7.08], [6.24, 4.468, 5.079], [4.195, 5.873, 1.002], [4.295, 7.225, 3.04], [6.219, 8.722, 3.057], [6.233, 10.045, 1.01], [4.198, 5.869, 5.072], [4.16, 7.301, 7.082], [6.221, 8.697, 7.052], [6.109, 10.167, 5.046]]}}, "second_layer": {"material": "InP", "cell": "four atoms", "unstrained_a_by_Vegards_law_A": 5.885, "mean_strain_in_plane_percent": 0.0, "strain_along_growth_axis_percent": -0.0, "mean_tensile_stress_in_plane_GPa": -0.0, "mean_bond_lengths_A": {"In–P": 2.548}, "band_gap_eV": {"HSE06": 1.411, "HSE06 with spin–orbit coupling": 1.384}, "HSE06_valleys_above_conduction_edge_eV": {"Γ": [0.0], "L": [0.81, 0.81, 0.81, 0.81], "X": [0.97, 0.97, 0.97], "Δ": [1.04, 1.04, 1.04]}, "r2SCAN_splitting_of_top_two_valence_bands_eV": 0.0, "structure_before_relaxing": {"cell_A": [[4.161, 0.0, 0.0], [0.0, 5.885, 0.0], [0.0, 0.0, 4.161]], "symbols": ["In", "P", "In", "P"], "positions_A": [[0.0, 0.0, 1.04], [0.0, 1.471, 3.121], [2.081, 2.942, 3.121], [2.081, 4.414, 1.04]]}, "structure_after_relaxing": {"cell_A": [[4.161, 0.0, 0.0], [0.0, 5.885, 0.0], [0.0, 0.0, 4.161]], "symbols": ["In", "P", "In", "P"], "positions_A": [[0.0, 0.0, 1.04], [0.0, 1.471, 3.121], [2.081, 2.942, 3.121], [2.081, 4.414, 1.04]]}}, "superlattice_before_relaxing": {"cell_A": [[8.323, 0.0, 0.0], [0.0, 11.77, 0.0], [0.0, 0.0, 32.853]], "symbols": ["Hg", "Se", "Zn", "Se", "Hg", "Se", "Hg", "Se", "Zn", "Se", "Hg", "Se", "Zn", "Se", "Zn", "Se", "Hg", "Se", "Zn", "Se", "Zn", "Se", "Zn", "Se", "Zn", "Se", "Zn", "Se", "Zn", "Se", "Zn", "Se", "Hg", "Se", "Zn", "Se", "Hg", "Se", "Hg", "Se", "Zn", "Se", "Hg", "Se", "Zn", "Se", "Zn", "Se", "Hg", "Se", "Zn", "Se", "Zn", "Se", "Zn", "Se", "Zn", "Se", "Zn", "Se", "Zn", "Se", "Zn", "Se", "In", "P", "In", "P", "In", "P", "In", "P", "In", "P", "In", "P", "In", "P", "In", "P", "In", "P", "In", "P", "In", "P", "In", "P", "In", "P", "In", "P", "In", "P", "In", "P", "In", "P", "In", "P", "In", "P", "In", "P", "In", "P", "In", "P", "In", "P", "In", "P", "In", "P", "In", "P", "In", "P", "In", "P", "In", "P", "In", "P", "In", "P", "In", "P"], "positions_A": [[8.265, 11.747, 1.048], [0.005, 1.73, 3.047], [2.104, 3.045, 3.051], [2.089, 4.581, 1.121], [8.274, 11.708, 5.038], [8.196, 1.627, 7.087], [2.125, 3.007, 7.08], [2.084, 4.601, 4.953], [8.286, 5.881, 1.0], [8.183, 7.253, 3.048], [2.088, 8.691, 3.071], [2.078, 10.188, 0.893], [8.287, 5.874, 5.073], [0.002, 7.334, 7.07], [2.104, 8.705, 7.055], [2.209, 10.31, 5.179], [4.203, 0.002, 1.063], [4.163, 1.621, 3.165], [6.224, 3.04, 3.052], [6.227, 4.448, 1.0], [4.2, 0.001, 5.06], [4.312, 1.513, 6.986], [6.225, 3.043, 7.08], [6.24, 4.468, 5.079], [4.195, 5.873, 1.002], [4.295, 7.225, 3.04], [6.219, 8.722, 3.057], [6.233, 10.045, 1.01], [4.198, 5.869, 5.072], [4.16, 7.301, 7.082], [6.221, 8.697, 7.052], [6.109, 10.167, 5.046], [8.265, 11.747, 9.152], [0.005, 1.73, 11.151], [2.104, 3.045, 11.155], [2.089, 4.581, 9.225], [8.274, 11.708, 13.142], [8.196, 1.627, 15.191], [2.125, 3.007, 15.184], [2.084, 4.601, 13.057], [8.286, 5.881, 9.104], [8.183, 7.253, 11.152], [2.088, 8.691, 11.175], [2.078, 10.188, 8.997], [8.287, 5.874, 13.177], [0.002, 7.334, 15.174], [2.104, 8.705, 15.159], [2.209, 10.31, 13.283], [4.203, 0.002, 9.167], [4.163, 1.621, 11.269], [6.224, 3.04, 11.156], [6.227, 4.448, 9.104], [4.2, 0.001, 13.164], [4.312, 1.513, 15.09], [6.225, 3.043, 15.184], [6.24, 4.468, 13.183], [4.195, 5.873, 9.106], [4.295, 7.225, 11.144], [6.219, 8.722, 11.161], [6.233, 10.045, 9.114], [4.198, 5.869, 13.176], [4.16, 7.301, 15.186], [6.221, 8.697, 15.156], [6.109, 10.167, 13.15], [0.0, 0.0, 17.248], [0.0, 1.471, 19.329], [2.081, 2.942, 19.329], [2.081, 4.414, 17.248], [0.0, 0.0, 21.41], [0.0, 1.471, 23.49], [2.081, 2.942, 23.49], [2.081, 4.414, 21.41], [0.0, 0.0, 25.571], [0.0, 1.471, 27.652], [2.081, 2.942, 27.652], [2.081, 4.414, 25.571], [0.0, 0.0, 29.732], [0.0, 1.471, 31.813], [2.081, 2.942, 31.813], [2.081, 4.414, 29.732], [0.0, 5.885, 17.248], [0.0, 7.356, 19.329], [2.081, 8.828, 19.329], [2.081, 10.299, 17.248], [0.0, 5.885, 21.41], [0.0, 7.356, 23.49], [2.081, 8.828, 23.49], [2.081, 10.299, 21.41], [0.0, 5.885, 25.571], [0.0, 7.356, 27.652], [2.081, 8.828, 27.652], [2.081, 10.299, 25.571], [0.0, 5.885, 29.732], [0.0, 7.356, 31.813], [2.081, 8.828, 31.813], [2.081, 10.299, 29.732], [4.161, 0.0, 17.248], [4.161, 1.471, 19.329], [6.242, 2.942, 19.329], [6.242, 4.414, 17.248], [4.161, 0.0, 21.41], [4.161, 1.471, 23.49], [6.242, 2.942, 23.49], [6.242, 4.414, 21.41], [4.161, 0.0, 25.571], [4.161, 1.471, 27.652], [6.242, 2.942, 27.652], [6.242, 4.414, 25.571], [4.161, 0.0, 29.732], [4.161, 1.471, 31.813], [6.242, 2.942, 31.813], [6.242, 4.414, 29.732], [4.161, 5.885, 17.248], [4.161, 7.356, 19.329], [6.242, 8.828, 19.329], [6.242, 10.299, 17.248], [4.161, 5.885, 21.41], [4.161, 7.356, 23.49], [6.242, 8.828, 23.49], [6.242, 10.299, 21.41], [4.161, 5.885, 25.571], [4.161, 7.356, 27.652], [6.242, 8.828, 27.652], [6.242, 10.299, 25.571], [4.161, 5.885, 29.732], [4.161, 7.356, 31.813], [6.242, 8.828, 31.813], [6.242, 10.299, 29.732]]}, "superlattice_after_relaxing": {"cell_A": [[8.323, 0.0, 0.0], [0.0, 11.77, 0.0], [0.0, 0.0, 32.853]], "symbols": ["Hg", "Se", "Zn", "Se", "Hg", "Se", "Hg", "Se", "Zn", "Se", "Hg", "Se", "Zn", "Se", "Zn", "Se", "Hg", "Se", "Zn", "Se", "Zn", "Se", "Zn", "Se", "Zn", "Se", "Zn", "Se", "Zn", "Se", "Zn", "Se", "Hg", "Se", "Zn", "Se", "Hg", "Se", "Hg", "Se", "Zn", "Se", "Hg", "Se", "Zn", "Se", "Zn", "Se", "Hg", "Se", "Zn", "Se", "Zn", "Se", "Zn", "Se", "Zn", "Se", "Zn", "Se", "Zn", "Se", "Zn", "Se", "In", "P", "In", "P", "In", "P", "In", "P", "In", "P", "In", "P", "In", "P", "In", "P", "In", "P", "In", "P", "In", "P", "In", "P", "In", "P", "In", "P", "In", "P", "In", "P", "In", "P", "In", "P", "In", "P", "In", "P", "In", "P", "In", "P", "In", "P", "In", "P", "In", "P", "In", "P", "In", "P", "In", "P", "In", "P", "In", "P", "In", "P", "In", "P"], "positions_A": [[8.272, 11.922, 0.837], [0.001, 1.692, 3.049], [2.103, 3.001, 3.067], [2.088, 4.483, 1.062], [8.274, 11.665, 5.02], [8.19, 1.587, 7.083], [2.117, 2.967, 7.071], [2.081, 4.577, 4.948], [8.297, 5.888, 0.953], [8.185, 7.207, 3.054], [2.093, 8.637, 3.109], [2.08, 10.277, 1.024], [8.288, 5.854, 5.097], [0.003, 7.313, 7.092], [2.104, 8.69, 7.097], [2.209, 10.272, 5.205], [4.202, 0.179, 0.895], [4.163, 1.587, 3.192], [6.222, 2.994, 3.117], [6.235, 4.434, 1.068], [4.199, -0.034, 5.067], [4.311, 1.48, 7.0], [6.222, 3.013, 7.099], [6.24, 4.45, 5.112], [4.186, 5.885, 0.929], [4.294, 7.168, 3.035], [6.216, 8.682, 3.098], [6.237, 10.173, 1.156], [4.194, 5.84, 5.091], [4.157, 7.276, 7.101], [6.22, 8.678, 7.091], [6.105, 10.127, 5.083], [8.265, 11.741, 9.17], [0.002, 1.722, 11.176], [2.101, 3.04, 11.183], [2.086, 4.539, 9.227], [8.272, 11.691, 13.143], [8.217, 1.557, 15.257], [2.138, 3.073, 15.368], [2.082, 4.546, 13.116], [8.288, 5.844, 9.104], [8.179, 7.206, 11.161], [2.088, 8.639, 11.205], [2.072, 10.164, 9.041], [8.29, 5.836, 13.191], [0.001, 7.44, 15.101], [2.104, 8.86, 15.278], [2.209, 10.307, 13.276], [4.195, -0.019, 9.188], [4.161, 1.62, 11.283], [6.223, 3.034, 11.186], [6.228, 4.417, 9.12], [4.195, -0.008, 13.148], [4.289, 1.45, 15.129], [6.222, 3.017, 15.272], [6.239, 4.424, 13.235], [4.191, 5.83, 9.105], [4.294, 7.176, 11.156], [6.216, 8.679, 11.163], [6.233, 10.029, 9.139], [4.192, 5.831, 13.196], [4.158, 7.4, 15.132], [6.219, 8.857, 15.231], [6.1, 10.168, 13.118], [-0.019, -0.093, 17.306], [-0.004, 1.471, 19.316], [2.079, 2.942, 19.336], [2.082, 4.519, 17.348], [0.003, 0.024, 21.41], [0.002, 1.5, 23.478], [2.084, 2.966, 23.494], [2.083, 4.422, 21.413], [0.0, 0.015, 25.54], [0.001, 1.473, 27.622], [2.084, 2.945, 27.634], [2.084, 4.436, 25.571], [0.004, -0.005, 29.699], [-0.002, 1.565, 31.69], [2.084, 2.988, 31.718], [2.084, 4.473, 29.674], [-0.045, 5.89, 17.285], [-0.007, 7.39, 19.332], [2.077, 8.859, 19.294], [2.076, 10.242, 17.162], [0.0, 5.892, 21.397], [0.001, 7.366, 23.477], [2.083, 8.838, 23.464], [2.081, 10.319, 21.388], [0.0, 5.907, 25.571], [0.003, 7.395, 27.642], [2.083, 8.862, 27.627], [2.083, 10.319, 25.54], [0.005, 5.937, 29.733], [0.002, 7.261, 31.903], [2.08, 8.718, 31.769], [2.082, 10.285, 29.746], [4.176, -0.102, 17.28], [4.166, 1.473, 19.285], [6.245, 2.96, 19.268], [6.232, 4.395, 17.161], [4.161, 0.024, 21.388], [4.163, 1.495, 23.468], [6.243, 2.966, 23.461], [6.242, 4.419, 21.369], [4.166, 0.015, 25.54], [4.165, 1.468, 27.631], [6.243, 2.948, 27.62], [6.244, 4.431, 25.548], [4.162, -0.007, 29.716], [4.167, 1.558, 31.72], [6.242, 2.988, 31.689], [6.242, 4.483, 29.657], [4.2, 5.891, 17.329], [4.169, 7.405, 19.354], [6.247, 8.867, 19.311], [6.243, 10.204, 17.15], [4.164, 5.894, 21.406], [4.164, 7.367, 23.483], [6.243, 8.84, 23.473], [6.244, 10.327, 21.4], [4.166, 5.907, 25.573], [4.164, 7.397, 27.64], [6.245, 8.862, 27.653], [6.244, 10.314, 25.557], [4.161, 5.941, 29.729], [4.163, 7.268, 31.893], [6.246, 8.715, 31.8], [6.246, 10.289, 29.778]]}, "run_times": ["r²SCAN+rVV10 relaxation of a strained layer in VASP, 2 runs (4 to 32 atoms): 53 to 2,984 s each on 16 vCPUs (AMD EPYC, Intel Xeon).", "r²SCAN and HSE06 levels of a strained layer in VASP, 2 runs (4 to 32 atoms): 90 to 2,622 s each on 16 vCPUs (AMD EPYC, Intel Xeon).", "r²SCAN levels of a strained layer, without and with spin–orbit coupling, in VASP, 2 runs (4 to 32 atoms): 52 to 676 s each on 16 vCPUs (AMD EPYC, Intel Xeon).", "r²SCAN relaxation of the superlattice in VASP, 2 runs (128 atoms): 2,730 to 5,173 s each on 60 vCPUs (AMD EPYC)."]}